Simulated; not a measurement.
{"formula": "K2GaP2", "space_group": "P2_1/c", "property": "Bader charges", "method": {"name": "r²SCAN+rVV10, with Bader's analysis of the density", "program": "our DFT code", "known_error": "In our tests on over 100 crystals, our DFT code's and VASP's mean charges of an element differed by 0.01 e in the median, and by about 0.3 e at most, in perchlorates, where our DFT code's match a calculation with all the electrons."}, "notes": ["Sites are numbered by element in the order of the structure's list, and are given only where an element's atoms differ by 0.05 e or more.", "A Bader charge is not an oxidation state: in a salt it's usually smaller, and in an alloy it also counts how the atoms share the space.", "Our own script averages the atoms' charges, and gives any maximum of the density on a bond between two like atoms of a non-metal or metalloid to those atoms.", "The remaining notes are on the crystal's structure and ground state.", "The gap in r²SCAN+rVV10 is typically 20 to 30% too narrow, by our tests."], "values": {"mean_charges_e": {"K": 0.78, "Ga": 0.57, "P": -1.07}, "charges_of_unlike_sites_e": {"P1": -0.92, "P2": -0.9, "P3": -1.25, "P4": -1.2}, "mean_basin_volumes_Å3": {"K": 22.7, "Ga": 20.2, "P": 37.6}}, "structure": {"cell": {"a": 8.567, "b": 13.953, "c": 10.827, "beta": 118.54}, "sites": [["K", "4e", 0.0089, 0.1158, 0.0643], ["K", "4e", 0.0711, 0.6352, 0.8987], ["K", "4e", 0.281, 0.1111, 0.4714], ["K", "4e", 0.4827, 0.1275, 0.96], ["Ga", "4e", 0.3579, 0.7147, 0.7494], ["Ga", "4e", 0.4943, 0.0603, 0.2596], ["P", "4e", 0.1333, 0.6853, 0.2203], ["P", "4e", 0.2309, 0.5383, 0.2214], ["P", "4e", 0.2947, 0.554, 0.7476], ["P", "4e", 0.387, 0.2149, 0.2231]], "relaxed_in": "r²SCAN+rVV10", "starting_structure": "a measured one from the Crystallography Open Database"}, "ground_state": {"method": "r²SCAN+rVV10", "program": "our DFT code", "energy_above_hull_meV_per_atom": 0, "magnetic_order": "none"}, "run_times": {"this_property": ["Our DFT code, r²SCAN+rVV10 single point with Bader charges (40 atoms, 40 k-points): 47 s on 16 vCPUs (AMD EPYC)."]}}